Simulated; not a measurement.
{"formula": "Sr4Pd4O11", "space_group": "P1", "property": "magnetic ground state among collinear orders", "method": {"name": "r²SCAN", "program": "dft", "known_error": "On insulators without a U in our tests, it told rightly whether a magnet has a net moment or is an antiferromagnet in 124 of 135, missed measured ordered moments by 0.4 μB on average, and gave an order to 9 of 22 that really have none. Its competing phases and elements may have used any of our builds. Put on one zero, their energies agreed within 0.13 meV per atom in nine of ten, but about one magnetic run in fifty ended in another state."}, "caution": "Some of these results are doubtful; see the notes after them.", "values": {"magnetic_order": "none", "kind_of_order_is_decided_in_this_method": true, "net_moment_μB_per_formula_unit": 0.0}, "structure": {"cell": {"a": 5.574, "b": 5.65, "c": 7.874, "alpha": 91.13, "beta": 90.2, "gamma": 90.88}, "sites": [["Sr", "1a", 0, 0, 0], ["Sr", "1a", 0.0604, 0.9851, 0.4983], ["Sr", "1a", 0.5153, 0.5332, 0.9912], ["Sr", "1a", 0.5839, 0.5085, 0.5003], ["Pd", "1a", 0.0448, 0.505, 0.2459], ["Pd", "1a", 0.0503, 0.5023, 0.7475], ["Pd", "1a", 0.5387, 0.0159, 0.2476], ["Pd", "1a", 0.5404, 0.0147, 0.749], ["O", "1a", 0.0628, 0.4261, -0.0018], ["O", "1a", 0.104, 0.5523, 0.4946], ["O", "1a", 0.2536, 0.802, 0.7921], ["O", "1a", 0.2587, 0.7962, 0.2018], ["O", "1a", 0.3453, 0.3038, 0.7132], ["O", "1a", 0.5097, 0.9415, 0.4977], ["O", "1a", 0.5531, 0.1004, 0.0017], ["O", "1a", 0.7556, 0.7174, 0.7705], ["O", "1a", 0.7668, 0.7308, 0.2331], ["O", "1a", 0.8305, 0.2275, 0.2944], ["O", "1a", 0.8369, 0.2169, 0.704]], "relaxed_in": "r²SCAN", "starting_structure": "a calculated one from the Open Quantum Materials Database"}, "ground_state": {"method": "r²SCAN", "program": "dft", "energy_above_hull_meV_per_atom": 94}, "notes_on_the_results": {"notes": ["No lower state came from starting with parallel or opposed spins.", "In r²SCAN, a gap as narrow as this crystal's is often half the real one, or less."]}}